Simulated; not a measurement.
{"formula": "Sc5Ni4Pt", "space_group": "P4/mmm", "property": "electric field gradients and quadrupole couplings", "method": {"name": "r²SCAN", "program": "our DFT code", "known_error": "In our tests on 74 crystals, 83 quadrupole couplings of various elements lay typically 10% from the measured ones, and within 25% four times in five, though small ones can be far off."}, "notes": ["The gradients are for atoms at rest. Vzz is the tensor's principal value of largest size. A coupling is the size of eQVzz/h, for the isotope's tabulated quadrupole moment Q (Stone, IAEA, INDC(NDS)-0833, 2021). A site's number counts its element's sites in the structure's order. The gradients are calculated with harder PAW data than usual, which can change the gradients at elements other than Pt by about a tenth.", "Spin–orbit coupling is left out, which can move the gradients at and beside Pt. In our tests it moved some heavy elements' by next to nothing, and Bi's in Bi₂Se₃ by over half.", "The gradient at Pt is what is left of large parts that cancel. In our repeats of gradients over 0.3 × 10²¹ V/m² that passed our other checks, our DFT code's and VASP's sizes differed by over a quarter at 3 of 36 sites of Pd and 12 of 55 of Pt."], "caution": "Some of these results are doubtful; see the notes after them.", "structure": {"cell": {"a": 3.175, "c": 15.905}, "sites": [["Sc", "1a", 0, 0, 0], ["Sc", "2g", 0, 0, 0.1965], ["Sc", "2g", 0, 0, 0.3932], ["Ni", "2h", 0.5, 0.5, 0.0978], ["Ni", "2h", 0.5, 0.5, 0.2952], ["Pt", "1d", 0.5, 0.5, 0.5]], "relaxed_in": "r²SCAN", "starting_structure": "a calculated one from the Alexandria database"}, "values": {"sites": {"Sc1": {"Vzz_1e21_V_per_m2": 0.35, "asymmetry": 0.0, "isotope": "45Sc", "quadrupole_coupling_size_MHz": 1.85, "highest_NQR_line_MHz": 0.396}, "Sc2": {"Vzz_1e21_V_per_m2": 0.1, "asymmetry": 0.0, "isotope": "45Sc", "quadrupole_coupling_size_MHz": 0.507, "highest_NQR_line_MHz": 0.109}, "Sc3": {"Vzz_1e21_V_per_m2": -0.16, "asymmetry": 0.0, "isotope": "45Sc", "quadrupole_coupling_size_MHz": 0.847, "highest_NQR_line_MHz": 0.181}, "Ni1": {"Vzz_1e21_V_per_m2": -0.04, "asymmetry": 0.0, "isotope": "61Ni", "quadrupole_coupling_size_MHz": 0.169, "highest_NQR_line_MHz": 0.085}, "Ni2": {"Vzz_1e21_V_per_m2": 0.33, "asymmetry": 0.0, "isotope": "61Ni", "quadrupole_coupling_size_MHz": 1.28, "highest_NQR_line_MHz": 0.638}}}, "ground_state": {"method": "r²SCAN", "program": "our DFT code", "energy_above_hull_meV_per_atom": 15, "magnetic_order": "none"}, "notes_on_the_results": {"notes": ["At Pt, a coarser mesh of k-points changes the gradient by 25%.", "By Löwdin's projections, Pt's d orbitals hold 9.04 electrons, and dxy + dx²−y² − (dxz + dyz)/2 − dz² is +0.02, with z along the axis of Vzz. These counts move charge from anions to cations, so they compare only between sites with like neighbours, and to about 0.03 electron. A positive imbalance makes Vzz more positive, but uneven p orbitals, which aren't counted, often outweigh it.", "The gradient at Ni1 and Ni2 is less sure than the known error says. In our repeats of gradients over 0.3 × 10²¹ V/m² that passed our other checks, our DFT code's and VASP's sizes differed by over a quarter at 17 of 48 sites of Ni and 12 of 44 of Ir, against 4% of all others.", "At Sc1, Sc2, Sc3, Ni1 and Ni2, a coarser mesh of k-points may change the gradient by up to a quarter, or by 0.04 × 10²¹ V/m² where it is small."]}, "run_times": {"this_property": ["Our DFT code, r²SCAN single point with electric field gradients (10 atoms, 2,592 k-points, 800 eV cutoff): 55 s on 16 vCPUs (AMD EPYC).", "Our DFT code, r²SCAN single point with electric field gradients (10 atoms, 1,176 k-points, 800 eV cutoff): 96 s on 4 vCPUs (AMD EPYC).", "Our DFT code, r²SCAN single point (10 atoms, 576 k-points): 30 s on 4 vCPUs (AMD EPYC).", "Together these used 23 vCPU-minutes."]}}